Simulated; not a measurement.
{"formula": "C13H10ClNO", "space_group": "P-1", "property": "effective masses", "method": {"name": "r²SCAN+rVV10 without spin–orbit coupling or phonons, as the bare bands' conductivity masses, averaged over each edge's carriers at 300 K", "program": "The DFT code and BoltzTraP2 26.3.1"}, "notes": ["A carrier's mass is the harmonic mean over directions.", "The distance to the next band is the least at one k-point, among the states within 0.1 eV of the edge.", "A density-of-states mass gives the effective density of states at 300 K, and can lie under the conductivity mass where a band isn't parabolic.", "Coordinates of k are in the reciprocal axes of the conventional cell.", "The remaining notes are on the crystal's structure and ground state.", "In a crystal of molecules, the gap in r²SCAN+rVV10 was typically 35 to 45% narrower than by G₀W₀ in our tests."], "values": {"electron_mass_mₑ": 6.0, "electron_masses_by_direction_mₑ": {"at 12° from [10−1]": 4.0, "at 31° from the normal to the bc plane": 4.8, "at 7° from the normal to the ac plane": 29}, "electron_density_of_states_mass_mₑ": 11, "effective_density_of_conduction_states_at_300_K_per_cm3": 9.1e+20, "conduction_bottom_at": "near k = (−0.43, 0.17, 0.1)", "distance_to_the_next_conduction_band_eV": 0.0, "hole_mass_mₑ": 8.7, "hole_masses_by_direction_mₑ": {"at 33° from the normal to the bc plane": 5.6, "at 12° from [10−1]": 7.5, "at 2° from the normal to the ac plane": 30}, "hole_density_of_states_mass_mₑ": 6.5, "effective_density_of_valence_states_at_300_K_per_cm3": 4.1e+20, "valence_top_at": "Γ", "distance_to_the_next_valence_band_eV": 0.01}, "structure": {"cell": {"a": 5.384, "b": 7.337, "c": 13.601, "alpha": 106.96, "beta": 100.92, "gamma": 90.04}, "sites": [["C", "2i", 0.016, 0.2269, 0.1478], ["C", "2i", 0.078, 0.6775, 0.6785], ["C", "2i", 0.1426, 0.6894, 0.784], ["C", "2i", 0.1484, 0.2516, 0.3604], ["C", "2i", 0.2068, 0.1756, 0.6618], ["C", "2i", 0.2095, 0.1722, 0.7634], ["C", "2i", 0.2413, 0.157, 0.187], ["C", "2i", 0.3098, 0.1692, 0.2926], ["C", "2i", 0.3732, 0.6643, 0.1803], ["C", "2i", 0.377, 0.6641, 0.2825], ["C", "2i", 0.4137, 0.257, 0.638], ["C", "2i", 0.4189, 0.2534, 0.8413], ["C", "2i", 0.4253, 0.2592, 0.5298], ["H", "2i", 0.0362, 0.7848, 0.9349], ["H", "2i", 0.0408, 0.2772, 0.5002], ["H", "2i", 0.0428, 0.1108, 0.6014], ["H", "2i", 0.0523, 0.106, 0.782], ["H", "2i", 0.2052, 0.618, 0.626], ["H", "2i", 0.2118, 0.6012, 0.1183], ["H", "2i", 0.2176, 0.6004, 0.3012], ["H", "2i", 0.3184, 0.633, 0.8125], ["H", "2i", 0.3658, 0.0898, 0.1347], ["H", "2i", 0.4836, 0.1124, 0.3219], ["O", "2i", 0.3709, 0.737, 0.4985], ["N", "2i", 0.1956, 0.2578, 0.4665], ["Cl", "2i", 0.419, 0.249, 0.9682]], "relaxed_in": "r²SCAN+rVV10", "starting_structure": "a measured one from the Crystallography Open Database"}, "ground_state": {"method": "r²SCAN+rVV10", "program": "dft", "energy_above_hull_meV_per_atom": 224, "magnetic_order": "none"}, "notes_on_the_results": {"notes": ["The conduction band comes within 0.02 eV of its bottom at Γ too.", "The remaining notes are on the crystal's structure and ground state.", "Its volume ends 8% smaller than in the measured structure from which it began. The calculation leaves out thermal and zero-point expansion."], "on_the_method": {"known_error": "We have no test on crystals of molecules or on bands as narrow as its electrons' and holes', whose masses depend strongly on the functional, and whose real carriers often hop as small polarons."}}, "run_times": {"this_property": ["r²SCAN+rVV10 single point with band energies, 6 runs (52 atoms, 24 k-points): from 8 s (bands at 1 k-point) to 37 s (bands at 320 k-points) on 16 vCPUs (AMD EPYC), summing to 2.4 min.", "BoltzTraP2, band interpolation and Boltzmann transport (52 atoms, 4 bands, 585 irreducible k-points): 5 s on 4 vCPUs (Intel Xeon).", "Together these used 39 vCPU-minutes."]}}